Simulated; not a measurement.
{"formula": "K2TlRuBr6", "space_group": "P-1", "property": "relaxed structure and formation energy", "method": {"name": "r²SCAN+rVV10", "program": "our DFT code"}, "notes": ["A learned potential took the relaxation's first steps, and DFT finished it. No distortion of lower symmetry was looked for, except any that an order of spins or orbitals brings, so the crystal may be unstable against one.", "The values with spin–orbit coupling rest on a further run, with no atom moved and the spins started along c. All the others leave it out. In our tests on six compounds, our DFT code and VASP differed by 0.01 eV per atom on average in the coupling's effect on the formation energy.", "The hull is built from a list of measured and predicted phases of these elements, in the same method. Most of those were relaxed by a learned potential and then loosely by DFT, which in a few left the potential's cell as it was.", "In our tests the cohesive energies of 22 transition metals missed by 0.4 eV per atom on average, and a compound carries its elements' errors in proportion.", "Without spin–orbit coupling, which lowers free atoms of Tl, Pb, Bi and Po, the cohesive energy is too high.", "A label such as Br1 counts that element's sites, in the structure's order.", "The formation energy is relative to bcc K, hcp Tl, hcp Ru and solid Br₂.", "Our list of phases has no other structure of this formula, so none was compared.", "Its gap is called direct or indirect in the zone of the magnetic cell, which is twice as large as the crystal's primitive cell and folds its bands.", "Without a U, the gap in r²SCAN+rVV10 of a compound with moments on an open d shell can be several times too narrow.", "The magnetic orders were compared without spin–orbit coupling, which is strong on Ru, and can change which is lowest.", "r²SCAN+rVV10 can choose the wrong magnetic order, or give one to a crystal that really has none."], "values": {"formation_energy_eV_per_atom": -1.101, "energy_above_hull_meV_per_atom": 55, "cohesive_energy_eV_per_atom": 3.08, "band_gap_eV": 0.47, "gap_is_direct": false, "least_direct_gap_eV": 0.62, "density_g_per_cm3": 4.44, "volume_Å3_per_atom": 32.31, "magnetic_order": "antiferromagnetic", "kind_of_order_is_decided_in_this_method": true, "net_moment_μB_per_formula_unit": 0.0, "formation_energy_with_spin_orbit_eV_per_atom": -1.084, "band_gap_with_spin_orbit_eV": 0.43, "dimensions_of_bonding": 3, "is_polar": false, "nearest_neighbours_Å": {"Ru–Br": 2.51, "Tl–Br": 3.14, "K–Br": 3.29}, "neighbours": {"K": "7 Br at 3.29 to 3.87 Å [2 more Br at 4.25 to 4.33 Å]", "Tl": "6 Br (2 at 3.14, 2 at 3.16 and 2 at 3.17 Å) [TlBr₆ octahedron, angles 78 to 102°]", "Ru": "6 Br (2 at 2.51, 2 at 2.52 and 2 at 2.53 Å) [RuBr₆ octahedron]", "Br1": "1 Ru at 2.51 Å, 1 Tl at 3.14 Å and 2 K at 3.29 and 3.36 Å", "Br2": "1 Ru at 2.53 Å, 1 Tl at 3.17 Å and 3 K (1 at 3.29, 1 at 3.53 and 1 at 3.87 Å)", "Br3": "1 Ru at 2.52 Å, 1 Tl at 3.16 Å and 2 K at 3.30 and 3.45 Å"}, "lowest_mixture_of_other_formulas": [{"formula": "Tl3Ru2Br9", "space_group": "P6_3/mmc", "share_of_atoms": 0.467, "formation_energy_eV_per_atom": -0.662, "structure_is_by_analogy": true}, {"formula": "KBr", "space_group": "Fm-3m", "share_of_atoms": 0.3, "formation_energy_eV_per_atom": -1.979, "structure_is_from": "the Materials Project"}, {"formula": "K3Ru2Br9", "space_group": "P6_3/m", "share_of_atoms": 0.233, "formation_energy_eV_per_atom": -1.089, "structure_is_by_analogy": true}], "energy_above_that_mixture_meV_per_atom": 55}, "structure": {"cell": {"a": 7.255, "b": 7.518, "c": 7.556, "alpha": 65.2, "beta": 65.11, "gamma": 64.63}, "sites": [["K", "2i", 0.2581, 0.2557, 0.2672], ["Tl", "1a", 0, 0, 0], ["Ru", "1h", 0.5, 0.5, 0.5], ["Br", "2i", 0.188, 0.3607, 0.6863], ["Br", "2i", 0.2818, 0.8127, 0.628], ["Br", "2i", 0.3795, 0.6867, 0.1833]], "relaxed_in": "r²SCAN+rVV10", "before_relaxation": {"source": "a calculated one from the Alexandria database", "space_group": "R-3", "cell": {"a": 8.093, "c": 18.291}, "sites": [["K", "6c", 0, 0, 0.2697], ["Tl", "3a", 0, 0, 0], ["Ru", "3b", 0, 0, 0.5], ["Br", "18f", 0.0458, 0.2775, 0.5793]]}}, "notes_on_the_results": {"notes": ["The crystal's relaxation began in space group R-3 with 10 atoms in the primitive cell, and didn't keep that symmetry.", "Through its 6 Br, Tl shares corners with 6 Ru. Through its 6 Br, Ru shares corners with 6 Tl. That count leaves out K."], "on_the_method": {"known_error": "On compounds with a large volume per atom in our tests, it missed measured formation enthalpies by 0.06 eV per atom and volumes by 1.7% on average. Its competing phases and elements may have used any of our builds. Put on one zero, their energies agreed within 0.13 meV per atom in nine of ten, but about one magnetic run in fifty ended in another state."}}, "run_times": {"relaxation_and_ground_state": ["The learned potential PET-MAD, first guess at the structure, which DFT may not use (10 atoms): 13 s on 4 vCPUs (Intel Xeon).", "Our DFT code, r²SCAN+rVV10 single point, 3 runs (10 atoms, spin-polarised): from 35 s (50 k-points, light settings) to 51 s (3×3×3 k-mesh) on 4 vCPUs (Intel Xeon), summing to 2.1 min.", "Our DFT code, r²SCAN+rVV10 single point (20 atoms, 32 k-points, spin-polarised, light settings): 16 s on 16 vCPUs (Intel Xeon).", "Our DFT code, r²SCAN+rVV10 relaxation, 2 runs (10 atoms, spin-polarised): 1.8 min (324 k-points, 2 steps) and 2.1 min (5×5×5 k-mesh, 8 steps) on 16 vCPUs (Intel Xeon).", "Our DFT code, r²SCAN+rVV10 single point (10 atoms, 4×4×4 k-mesh, light settings): 14 s on 4 vCPUs (Intel Xeon).", "Our DFT code, r²SCAN+rVV10 single point, 6 runs (spin-polarised): from 8 s (20 atoms, 32 k-points, light settings) to 37 s (10 atoms, 5×5×5 k-mesh) on 16 vCPUs, summing to 2.1 min.", "Our DFT code, r²SCAN+rVV10 relaxation, 6 runs (spin-polarised): from 41 s (20 atoms, 108 k-points, 2 steps) to 2.9 min (10 atoms, 4×4×4 k-mesh, 10 steps) on 16 vCPUs, summing to 8.6 min.", "Our DFT code, r²SCAN+rVV10 single point with band energies, 4 runs (20 atoms, spin-polarised): from 11 s (24 k-points, bands at 13 k-points) to 3.8 min (108 k-points, bands at 144 k-points) on 16 vCPUs, summing to 6.9 min.", "Our DFT code, r²SCAN+rVV10+SOC single point with band energies (20 atoms, 24 k-points, bands at 13 k-points): 1.8 min on 16 vCPUs (Intel Xeon).", "Together these used 6.4 vCPU-hours."]}}